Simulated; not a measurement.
{"fragment": "SiH3N(CH3)2", "formula": "SiC2H9N", "covered_by": "Rh*, 32 in the cell, or 20.2 a nm²", "face": "MnP-type RhSi(011)", "about": "Part of a network of reactions for the thermal atomic layer deposition of RhSi on itself. The slab was cut from the crystal at rev-vdW-DF2's lattice (a = 5.570, b = 3.107, c = 6.393 Å), and is 7.0 Å thick, with its lowest 50% of atoms held and Si outermost. In rev-vdW-DF2 it had the lowest surface energy of 38 endings of 9 low-index faces that aren't polar, each in its smallest cell, at chemical potentials midway between those of the film's equilibria with its two neighbouring solids. In rev-vdW-DF2's tests of this slab with Cl, CO and an adatom, a finer k-mesh than the energies' moved an energy of adsorption by up to 0.02 eV (1.2%), and more held layers by 0.05 eV (3.8%), where the percentages are of those energies' mean size. The film is taken to be this form of the crystal, though it may grow in another, or be amorphous.", "method": "Plane-wave PAW DFT in our DFT code. rev-vdW-DF2 made the structures and vibrations, from starts that learned potentials proposed, and r²SCAN+rVV10, optB88-vdW and RPBE are single points on those structures. optB88-vdW is close kin to rev-vdW-DF2, so their agreement shows little. RPBE has no dispersion, so it binds large fragments too weakly, to the slab and to each other. A star marks what is adsorbed. Energies are electronic, with no zero-point energy unless they say so. PET-MAD ran with D3 dispersion. The slab is Rh48Si48, with its lowest 48 atoms held, in a cell of 1.58 nm² by 27.5 Å, with a dipole correction. Its k-mesh is 2×2 shifted for structures and 2×2 shifted for energies, which are extrapolated from a Gaussian smearing of 0.2 eV. Each energy had a search for lower electronic states. rev-vdW-DF2's also tested for a magnet, and the other methods have spin only where it found one. In a bond or a structure the slab's atoms are marked (s) and the layer's (l), and z is from the slab's highest atom under the layer alone. Atoms count as bonded within 1.22 times the sum of their covalent radii plus 0.1 Å, and hollows of different stacking aren't told apart. The layer serves as the surface. Its atoms stay near their places in the lowest arrangement found in which all touch the slab, and none of the slab's moves by over about 1.8 Å. Each energy is taken against that layer alone. Whatever the equation names is added to the whole layer. Whether such a layer would form, or last at a process's temperature, isn't tested here.", "the_layer_alone_in_rev-vdW-DF2": {"copies_by_their_bonds": {"Rh to 4 Rh and 2 Si": 8, "Rh to 1 Rh and 2 Si": 8, "Rh to 1 Si": 8, "Rh to 1 Rh and 1 Si": 8}, "contacts_of_bonding_length_between_copies": {"Rh–Rh": 96}, "it_rebuilds_the_face": "It moves atoms of the slab by up to about 0.8 Å."}, "known_errors": ["Against 9 binding energies of H, O and small molecules on Ru, Rh and Ir, derived from measurements, the mean absolute error was 0.33 eV (29% of the mean size) in rev-vdW-DF2, 0.49 (43%) in r²SCAN+rVV10, 0.33 (29%) in optB88-vdW and 0.29 (25%) in RPBE. In rev-vdW-DF2, all of them were too strong. RPBE's error is mostly that of NH₃ and two alkanes, which it binds too weakly or not at all. In rev-vdW-DF2, 7 differences between them of over 0.2 eV (0.61 on average) were 25% off, and 100% had the right sign. So rev-vdW-DF2 missed our pass mark (0.2 eV and 25%, with differences under 50% off and 85% right in sign). Trends between faces are barely tested. No measured case had a halogen, a precursor or a large ligand, or was on Mo or a compound.", "That check is of clean faces. Among spectators only two values were checked, water's binding among O on Ru and CO's barrier to burning among O on Rh (with 0.44 of a layer, against the measured 0.5), and the mean absolute error was 0.18 eV (20% of the mean size) in rev-vdW-DF2, 0.33 (37%) in r²SCAN+rVV10, 0.18 (21%) in optB88-vdW and 0.27 (30%) in RPBE. These are too few for a pass.", "A lower arrangement may exist. A fragment that is no step's reactant has seldom had such a start.", "Of 161 random states and tops on covered faces, a search twice as long from another seed found one lower by over 0.1 eV for 29 (18%), by 1.12 eV at most, and only a higher one for 25. It found one for 1 of the 2 that had none.", "In 14 random cases with no spin in the narrower cells, VASP's r²SCAN+rVV10 gave the saddles' heights over their two ends within 0.008 eV of this program's on average (1.0% of their mean size), and 0.04 eV at worst."], "search": "The learned potential PET-MAD relaxed 112 starts, and then 64 changes to the lowest. The starts brought the free molecule down onto the layer, so a lower form may lie behind a barrier. Another learned potential relaxed the lowest again, with more starts. DFT relaxed 5 of the proposed structures.", "outcome": "No minimum was found in which it and the layer both stay whole. In rev-vdW-DF2 the lowest of the starts that broke gave SiHN(CH3)2* + 2 H*.", "run_times": ["a search for a fragment's layers with the learned potential PET-MAD (132 atoms): 3,037 s on 16 vCPUs (AMD EPYC).", "anneals by molecular dynamics, and relaxations with a learned potential, and not DFT (128 atoms): 124 s on one shared H100.", "relaxations with a learned potential, and not DFT, 2 runs (128 to 141 atoms): 2 to 63 s each on one shared H100.", "rev-vdW-DF2 relaxation of a slab in our DFT code, 9 runs (128 to 141 atoms): 249 to 3,457 s each on 16 vCPUs (AMD EPYC, Intel Xeon).", "rev-vdW-DF2 single point on a slab in our DFT code, with a search for lower electronic states, 3 runs (128 atoms): 83 to 653 s each on 16 vCPUs (AMD EPYC, Intel Xeon).", "a search for a fragment's poses with the learned potential PET-MAD (141 atoms): 1,764 s on 16 vCPUs (AMD EPYC).", "r²SCAN+rVV10 single point on a slab in our DFT code, with a search for lower electronic states (128 atoms): 228 s on 16 vCPUs (AMD EPYC).", "optB88-vdW single point on a slab in our DFT code, with a search for lower electronic states (128 atoms): 60 s on 16 vCPUs (AMD EPYC).", "RPBE single point on a slab in our DFT code, with a search for lower electronic states (128 atoms): 65 s on 16 vCPUs (Intel Xeon)."]}